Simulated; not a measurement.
{"formula": "IrPtZn2", "space_group": "P4/mmm", "property": "electric field gradients and quadrupole couplings", "method": {"name": "r²SCAN", "program": "dft", "known_error": "These runs use's own PAW data, which differ from the ground state's."}, "notes": ["The gradients are for atoms at rest. Vzz is the tensor's principal value of largest size. A coupling is the size of eQVzz/h, for the isotope's tabulated quadrupole moment Q (Stone, IAEA, INDC(NDS)-0833, 2021).", "Spin–orbit coupling is left out, which can move the gradients at and beside Ir and Pt. In our tests it moved some heavy elements' by next to nothing, and Bi's in Bi₂Se₃ by over half.", "We haven't compared a gradient at Pt with measurement, so the known error doesn't cover it."], "caution": "Some of these results are doubtful; see the notes after them.", "values": {"sites": {"Ir": {"Vzz_1e21_V_per_m2": -1.98, "asymmetry": 0.0, "Vzz_axis": "along c", "isotope": "191Ir", "quadrupole_coupling_size_MHz": 39.0, "highest_NQR_line_MHz": 19.5}, "Pt": {"Vzz_1e21_V_per_m2": 7.42, "asymmetry": 0.0}, "Zn": {"Vzz_1e21_V_per_m2": 2.0, "asymmetry": 0.67, "isotope": "67Zn", "quadrupole_coupling_size_MHz": 5.89, "highest_NQR_line_MHz": 1.65}}}, "structure": {"cell": {"a": 4.208, "c": 3.111}, "sites": [["Ir", "1a", 0, 0, 0], ["Pt", "1c", 0.5, 0.5, 0], ["Zn", "2e", 0, 0.5, 0.5]], "relaxed_in": "r²SCAN", "starting_structure": "a calculated one from the Alexandria database"}, "ground_state": {"method": "r²SCAN", "program": "dft", "energy_above_hull_meV_per_atom": 14, "magnetic_order": "none"}, "notes_on_the_results": {"notes": ["At Ir, a coarser mesh of k-points changes the gradient by 7%.", "By Löwdin's projections in the DFT code, Ir's d orbitals hold 8.50 electrons, and dxy + dx²−y² − (dxz + dyz)/2 − dz² is 0.00, with z along the axis of Vzz. These counts move charge from anions to cations, so they compare only between sites with like neighbours, and to about 0.03 electron. A positive imbalance makes Vzz more positive, but uneven p orbitals, which aren't counted, often outweigh it.", "The gradient at Pt is what is left of large parts that cancel.", "The gradient at Ir is less sure than the known error says.", "At Pt and Zn, a coarser mesh of k-points may change the gradient by up to a quarter, or by 0.04 × 10²¹ V/m² where it is small."]}, "run_times": {"this_property": ["r²SCAN single point with electric field gradients (4 atoms, 18,050 k-points): 55 s on 4 vCPUs (Intel Xeon).", "r²SCAN single point with electric field gradients on a coarser k-mesh as a check (4 atoms, 7,056 k-points): 37 s on 4 vCPUs (Intel Xeon).", "r²SCAN single point (4 atoms, 3,630 k-points): 19 s on 4 vCPUs (AMD EPYC).", "Together these used 7.4 vCPU-minutes."]}}